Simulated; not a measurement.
{"formula": "Eu3TcO6", "space_group": "R-3", "property": "relaxed structure and formation energy", "method": {"name": "r²SCAN", "program": "dft", "known_error": "On oxides and halides in our tests, it missed measured formation enthalpies by 0.07 eV per atom and volumes by 1% on average. Its competing phases and elements may have used any of our builds. Put on one zero, their energies agreed within 0.13 meV per atom in nine of ten, but about one magnetic run in fifty ended in another state."}, "notes": ["A learned potential took the relaxation's first steps, and DFT finished it. No distortion of lower symmetry was looked for, except any that an order of spins or orbitals brings, so the crystal may be unstable against one.", "The hull is built from a list of measured and predicted phases of these elements, in the same method. Most of those were relaxed by a learned potential and then loosely by DFT, which in a few left the potential's cell as it was.", "In our tests the cohesive energies of 22 transition metals missed by 0.4 eV per atom on average, and a compound carries its elements' errors in proportion.", "The density takes Tc's mass number as 98.", "A label such as Tc1 counts that element's sites, in the structure's order.", "The formation energy is relative to distorted bcc Eu (antiferromagnetic in r²SCAN), hcp Tc and O₂ molecules.", "Our list of phases has no other structure of this formula, so none was compared.", "r²SCAN can make the volume of a compound of divalent Eu 5% too small. It also binds trivalent Eu too weakly, by about 0.6 eV for each Eu atom beyond its usual error, in our test against measurement.", "Technetium has no stable isotope, so this crystal is radioactive.", "r²SCAN can give a metal moments that are too large, or that the real one lacks, and can choose the wrong order."], "caution": "Some of these results are doubtful; see the notes after them.", "structure": {"cell": {"a": 9.671, "c": 11.073}, "sites": [["Eu", "18f", 0.0421, 0.2678, 0.2026], ["Tc", "3a", 0, 0, 0], ["Tc", "3b", 0, 0, 0.5], ["O", "18f", 0.0276, 0.1804, 0.8921], ["O", "18f", 0.0301, 0.1952, 0.4049]], "relaxed_in": "r²SCAN", "before_relaxation": {"source": "a guess, made by putting other elements into another crystal's structure, and relaxing or resizing it with learned potentials", "space_group": "R-3", "cell": {"a": 9.623, "c": 11.123}, "sites": [["Eu", "18f", 0.0432, 0.2682, 0.2028], ["Tc", "3a", 0, 0, 0], ["Tc", "3b", 0, 0, 0.5], ["O", "18f", 0.0281, 0.1816, 0.8917], ["O", "18f", 0.0282, 0.1954, 0.4042]]}}, "values": {"formation_energy_eV_per_atom": -2.824, "energy_above_hull_meV_per_atom": 0, "cohesive_energy_eV_per_atom": 5.81, "band_gap_eV": 0.0, "states_at_fermi_level_per_eV_per_atom": 1.09, "unenhanced_sommerfeld_coefficient_mJ_per_K2_per_mol_of_atoms": 2.58, "density_g_per_cm3": 7.22, "volume_Å3_per_atom": 14.95, "magnetic_order": "ferromagnetic", "kind_of_order_is_decided_in_this_method": false, "net_moment_μB_per_formula_unit": 22.0, "dimensions_of_bonding": 3, "is_polar": false, "nearest_neighbours_Å": {"Tc–O": 2.02, "Eu–O": 2.33}, "neighbours": {"Eu": "6 O at 2.33 to 2.44 Å", "Tc1": "6 O at 2.02 Å [TcO₆ octahedron]", "Tc2": "6 O at 2.05 Å [TcO₆ octahedron, angles 84 to 96°]", "O1": "1 Tc at 2.02 Å and 3 Eu (2 at 2.37 and 1 at 2.38 Å)", "O2": "1 Tc at 2.05 Å and 3 Eu (1 at 2.33, 1 at 2.39 and 1 at 2.44 Å)"}, "shortest_distances_of_other_pairs_Å": {"Eu–Tc": 3.29, "Eu–Eu": 3.55}, "lowest_mixture_of_other_formulas": [{"formula": "Eu3O4", "space_group": "Pnma", "share_of_atoms": 0.467, "formation_energy_eV_per_atom": -3.175, "structure_is_from": "the Materials Project"}, {"formula": "Eu2Tc2O7", "space_group": "Fd-3m", "share_of_atoms": 0.367, "formation_energy_eV_per_atom": -2.455, "structure_is_by_analogy": true}, {"formula": "EuTcO3", "space_group": "Pnma", "share_of_atoms": 0.167, "formation_energy_eV_per_atom": -2.437, "structure_is_by_analogy": true}], "energy_above_that_mixture_meV_per_atom": -36}, "notes_on_the_results": {"notes": ["The states at the Fermi level are averaged over about 0.1 eV. Its bands overlap so little that this average may be what gives it most of them, so they and the Sommerfeld coefficient are only rough.", "Through its 6 O, Eu shares edges with 4 Eu and 2 Tc, and corners with 4 Eu (Eu–O–Eu 114 to 123°) and 2 Tc. Through its 6 O, each Tc shares edges with 6 Eu, and corners with 6 Eu.", "The relaxed crystal is itself among the listed phases, one built by analogy with a form of Ca₃TcO₆.", "Its Eu has a moment of about 6 μB, which marks it as trivalent, or nearly so. The real trivalent ion has no moment in its ground state, since its orbital moment, which is left out here, cancels its spin. r²SCAN also puts its one empty majority-spin 4f level at or just above the Fermi level, which closes any real gap or makes it far too narrow.", "The magnetic order is undecided, since the lowest states are too close to rank with confidence.", "It has no gap, as the valence and conduction bands overlap, by at least 0.04 eV. r²SCAN puts europium's filled 4f states too high, which often closes a gap, and then makes its magnetic order unreliable. In that functional the crystal's electrons nearly fill whole bands, so the real one may well be a semiconductor."]}, "run_times": {"relaxation_and_ground_state": ["The learned potential PET-OMat, first guess at the structure, which DFT may not use (20 atoms): 8 s on 4 vCPUs (AMD EPYC).", "r²SCAN single point, 2 runs (20 atoms, spin-polarised): 17 s (54 k-points, light settings) and 26 s (32 k-points) on 4 vCPUs.", "r²SCAN single point, 39 runs (spin-polarised): from 8 s (20 atoms, 54 k-points, light settings) to 1.9 min (40 atoms, 162 k-points) on 16 vCPUs, summing to 23 min.", "r²SCAN relaxation, 4 runs (spin-polarised): from 22 s (20 atoms, 128 k-points, 6 steps) to 86 s (20 atoms, 324 k-points, 2 steps) on 16 vCPUs, summing to 3.0 min.", "r²SCAN single point with band energies, 3 runs (20 atoms, 324 k-points, spin-polarised): from 27 s (bands at 53 k-points) to 69 s (bands at 136 k-points) on 16 vCPUs, summing to 2.5 min.", "Together these used 7.5 vCPU-hours."]}}